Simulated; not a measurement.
{"formula": "Hf2ZrFeCu2Al3", "space_group": "Amm2", "property": "altermagnetism and spin splitting", "method": {"name": "r²SCAN", "program": "dft", "known_error": "Its classing of a given order agreed with a second analysis for all 137 antiferromagnets in our tests, so it is as sure as the calculated order and structure."}, "notes": ["The values leave out spin–orbit coupling.", "The remaining notes are on the crystal's structure and ground state.", "r²SCAN puts the magnetic metals Cr, Fe and Co too low in energy beside many of their compounds, so one that has been made can seem unstable, most of all where that element is among its competing phases.", "r²SCAN can give a metal moments that are too large, or that the real one lacks, and can choose the wrong order."], "caution": "The crystal's structure or ground state is in some doubt; see the notes after the results.", "structure": {"cell": {"a": 4.071, "b": 11.175, "c": 6.39}, "sites": [["Hf", "4d", 0, 0.206, 0], ["Zr", "2a", 0, 0, 0.3818], ["Fe", "2a", 0, 0, 0.8002], ["Cu", "4e", 0.5, 0.1687, 0.294], ["Al", "2b", 0.5, 0, 0.038], ["Al", "4e", 0.5, 0.1207, 0.6737]], "relaxed_in": "r²SCAN", "starting_structure": "a calculated one from the Open Quantum Materials Database"}, "values": {"is_altermagnet": false, "largest_spin_moment_within_a_sphere_μB": 1.64}, "ground_state": {"method": "r²SCAN", "program": "dft", "energy_above_hull_meV_per_atom": 60, "magnetic_order": "antiferromagnetic"}, "notes_on_the_results": {"notes": ["In the calculated order, spins are opposed in all of the Fe–Fe pairs at 4.07 Å. The real crystal's pattern can be another.", "It isn't an altermagnet, since a translation takes one spin's atoms to the other's, which makes the two spins' bands the same at every k-point. None of the orders that were searched is one.", "The remaining notes are on the crystal's structure and ground state.", "A non-collinear magnetic order, of which none was calculated, is likely to be lower."]}}